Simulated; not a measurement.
{"formula": "K2BaZn2S4", "space_group": "C2/m", "property": "spin–orbit splittings at the band edges", "method": {"name": "r²SCAN with spin–orbit coupling", "program": "dft", "known_error": "In our tests on 11 semiconductors with no atom heavier than tellurium, r²SCAN's split-off energies were typically 5% under the measured ones (in Carrier and Wei, arXiv:cond-mat/0403409), while its gaps are usually too narrow, and its spin splittings have had only one test against measurement (Sakano et al., arXiv:1205.3005)."}, "notes": ["The bands, and so the gap, were made self-consistent with spin–orbit coupling, with no atom moved.", "The crystal has an inversion, which with time reversal keeps every level twofold, so no band's spins are split.", "Coordinates of k are in the reciprocal axes of the conventional cell.", "The remaining notes are on the crystal's structure and ground state.", "The gap in r²SCAN+rVV10 is typically 20 to 30% too narrow, by our tests."], "structure": {"cell": {"a": 16.427, "b": 4.058, "c": 8.485, "beta": 119.51}, "sites": [["K", "4i", 0.1166, 0, 0.5764], ["Ba", "2a", 0, 0, 0], ["Zn", "4i", 0.3289, 0, 0.0382], ["S", "4i", 0.2195, 0, 0.148], ["S", "4i", 0.4815, 0, 0.2557]], "relaxed_in": "r²SCAN+rVV10", "starting_structure": "a calculated one from the Alexandria database"}, "values": {"r²SCAN_gap_without_the_coupling_eV": 2.53, "r²SCAN_gap_with_the_coupling_eV": 2.53, "valence_top_at": "zone-boundary point k = (1, 0, −0.5)", "conduction_bottom_at": "Γ", "valence_spin_splitting_meV": 0, "valence_spin_splitting_coefficient_α_eV_Å": 0, "conduction_spin_splitting_meV": 0, "conduction_spin_splitting_coefficient_α_eV_Å": 0}, "ground_state": {"method": "r²SCAN+rVV10", "program": "dft", "energy_above_hull_meV_per_atom": 55, "magnetic_order": "none"}, "notes_on_the_results": {"notes": ["Without the coupling, neither edge is a threefold level that lies clear of the other bands, so no split-off energy is given."]}, "run_times": {"this_property": ["r²SCAN single point, 2 runs (9 atoms): 9 s (48 k-points) and 24 s (200 k-points) on 4 vCPUs (Intel Xeon).", "r²SCAN single point with band energies (9 atoms, 48 k-points, bands at 99 k-points): 13 s on 16 vCPUs (Intel Xeon).", "r²SCAN single point with band energies (9 atoms, 48 k-points, bands at 20 k-points): 22 s on 4 vCPUs (Intel Xeon).", "r²SCAN+SOC single point with band energies (9 atoms, 48 k-points, with a search for the band edges over many further k-points): 21 s on 16 vCPUs (Intel Xeon).", "Together these used 13 vCPU-minutes."]}}